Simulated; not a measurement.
{"material": "amorphous Sc₀.₈Ti₀.₂O₁.₆ on monolayer MoTe₂", "family": "amorphous insulators on monolayer channels", "design": {"channel": "MoTe2", "host": "Sc", "guest": "Ti", "share": 0.2, "nitrogen": 0}, "what": "one periodic stack of amorphous Sc₀.₈Ti₀.₂O₁.₆ and monolayer MoTe₂, with two interfaces", "formula": "Mo12Sc44Ti11H8O92Te24", "method": "A stack is periodic, with one perfect trigonal prismatic sheet of 12 formula units between the two faces of a film of the insulator. The film was melted and quenched alone by the learned potential PET-MAD, with every mass set to 25 u, and four hydrogens on each face, which extra anions balance (two H₂O in an oxide). Restraints kept it within 21 Å, the anions apart, and each hydrogen on an anion near its face. That potential, with D3's dispersion, laid the sheet on the film and set the stack's height. Then r²SCAN+rVV10 relaxed its atoms for up to about eight steps at Γ, and r²SCAN at one other k-point lined up the sheet and the film's middle by the potentials at their atoms. The insulator's edges are medians over 6 cells of the glass alone, which PET-MAD quenched and r²SCAN relaxed. They are from PBE0 with 1/ε∞ of exact exchange, in one snapshot of PET-MAD's zero-point and 300 K vibrations. The sheet is cut from the 2H crystal, as r²SCAN+rVV10 relaxes that. Its edges are the free sheet's in HSE06, each moved as spin–orbit coupling moves r²SCAN's. The code is our DFT code, but for the crystal, the spin–orbit shifts and the glass's ε∞, which are VASP's.", "check_against_measurements": {"summary": "This method failed its check, against 20 barriers for holes by photoemission on MoS₂ and WS₂ of one or more layers. A change of insulator was 1.31 eV off (root mean square), where 0.5 was allowed and predicting no change gives 1.28. The values were 1.0 eV off, and the worst, one each of TiO₂ and ZnO, 2.5 eV. Three changes of channel on silica were 0.95 eV off, against 0.57. Six conduction edges by internal photoemission were from 0.4 eV too low to 1.4 eV too high. These figures are from before hydrogen was tethered to the anions in the melt. The channel's gap, which the barrier for electrons subtracts, is unchecked, as are the density, the permittivity and the bonds.", "properties": {}}, "caveats": ["The barriers rest on the dipoles of the film's faces, which the potential and the assumed amount of hydrogen set, and the standard errors leave that out. The potential feels no long-range field, and nothing keeps a film unpolarised. So a stack's barriers are for the film's middle, between faces whose own can differ by 2 eV. An insulator that is grown on a sheet may meet it quite differently, and its screening of the sheet's gap isn't included.", "A stack has a gap if r²SCAN gives it over 0.3 eV at its one k-point. The others are averaged in, and the mean is unsound if they are the majority.", "By our own rule, a cell is partly crystallised if its cations' strongest Bragg peak is over half a perfect crystal's. Glassy ones have 0.15 to 0.4 of it, and some lie between.", "The hybrid's gaps of these glasses can miss those of real films by about 2 eV either way. Silica's is 9.9 eV against a measured 8.9 (Afanas'ev and Stesmans, 2000).", "The quick quench leaves defects in some films, such as molecules of water, or silicon with under four anions."], "this_stack": {"electron_barrier_ev": 1.307, "hole_barrier_ev": 2.855, "r2scan_gap_at_one_k_point_ev": 1.497}, "mean_of_all_stacks": {"electron_barrier_ev": 1.761, "hole_barrier_ev": 2.401, "percent_with_a_gap": 100.0}, "partly_crystallised": false, "strongest_bragg_peak_of_the_cations": 0.448, "closest_pair_across_without_hydrogen": {"atoms": "Te–O", "angstrom": 3.07}, "hydrogens_on_no_anion": 0, "quench_ps": 14.7, "structure_from_learned_potential": {"lattice_angstrom": [[12.271, 0.0, 0.0], [-6.135, 10.627, 0.0], [0.0, 0.0, 23.3]], "sites_fractional": [["Mo", 0.1621, 0.6673, 0.0706], ["Te", 0.8278, 0.3338, 0.9937], ["Te", 0.8277, 0.3328, 0.1482], ["Mo", 0.3267, 0.0002, 0.071], ["Te", 0.9955, 0.6679, 0.9948], ["Te", 0.9959, 0.668, 0.1482], ["Mo", 0.1601, 0.1661, 0.0712], ["Te", 0.8264, 0.8318, 0.9935], ["Te", 0.8265, 0.8332, 0.1481], ["Mo", 0.3285, 0.5014, 0.0715], ["Te", 0.9895, 0.1649, 0.9958], ["Te", 0.9889, 0.1624, 0.1464], ["Mo", 0.4932, 0.8333, 0.0712], ["Te", 0.1622, 0.5, 0.9932], ["Te", 0.1608, 0.5009, 0.1479], ["Mo", 0.4957, 0.334, 0.0719], ["Te", 0.1606, 0.0, 0.9934], ["Te", 0.1602, 0.0005, 0.1485], ["Mo", 0.6605, 0.6663, 0.0712], ["Te", 0.3302, 0.3353, 0.9958], ["Te", 0.327, 0.3329, 0.1483], ["Mo", 0.822, 0.996, 0.0702], ["Te", 0.494, 0.6669, 0.994], ["Te", 0.4946, 0.6675, 0.1487], ["Mo", 0.6611, 0.1661, 0.0708], ["Te", 0.328, 0.8341, 0.9936], ["Te", 0.3262, 0.8337, 0.1479], ["Mo", 0.8282, 0.5004, 0.0716], ["Te", 0.4942, 0.1668, 0.9942], ["Te", 0.4943, 0.1658, 0.1482], ["Mo", 0.9942, 0.8346, 0.0713], ["Te", 0.6613, 0.4998, 0.9942], ["Te", 0.6617, 0.5007, 0.1486], ["Mo", 0.9941, 0.3345, 0.0711], ["Te", 0.6576, 0.9985, 0.993], ["Te", 0.659, 0.9989, 0.1485], ["O", 0.3494, 0.1197, 0.7108], ["Sc", 0.6407, 0.7767, 0.4614], ["Sc", 0.9376, 0.0333, 0.7628], ["Sc", 0.2224, 0.5827, 0.6839], ["O", 0.6513, 0.0135, 0.6215], ["Sc", 0.6883, 0.0776, 0.7775], ["Sc", 0.4659, 0.4166, 0.7533], ["O", 0.9741, 0.686, 0.4291], ["O", 0.0428, 0.7096, 0.5356], ["O", 0.1186, 0.1756, 0.616], ["O", 0.8436, 0.664, 0.7461], ["Sc", 0.086, 0.8643, 0.4847], ["Sc", 0.9331, 0.4524, 0.6094], ["O", 0.2668, 0.9051, 0.5144], ["O", 0.3844, 0.5628, 0.6983], ["Sc", 0.9709, 0.2228, 0.6234], ["Sc", 0.3503, 0.8171, 0.4654], ["O", 0.48, 0.1693, 0.3527], ["O", 0.6032, 0.7732, 0.3759], ["Ti", 0.6606, 0.1721, 0.6285], ["O", 0.6588, 0.4319, 0.4615], ["O", 0.5109, 0.7717, 0.8261], ["O", 0.4219, 0.3226, 0.4168], ["O", 0.1427, 0.4858, 0.4574], ["Sc", 0.0067, 0.3552, 0.7552], ["O", 0.8863, 0.1343, 0.5452], ["O", 0.6473, 0.837, 0.5465], ["O", 0.0888, 0.7677, 0.7678], ["O", 0.5939, 0.6427, 0.7635], ["Sc", 0.7179, 0.3116, 0.487], ["O", 0.8642, 0.916, 0.6093], ["O", 0.0265, 0.3803, 0.5727], ["O", 0.2461, 0.6725, 0.5289], ["Sc", 0.5058, 0.8427, 0.338], ["O", 0.7484, 0.5503, 0.3617], ["O", 0.8179, 0.687, 0.6321], ["O", 0.1897, 0.7068, 0.4203], ["O", 0.7918, 0.0106, 0.8145], ["Sc", 0.0562, 0.5952, 0.4777], ["Sc", 0.475, 0.9342, 0.6783], ["Sc", 0.7061, 0.3494, 0.7219], ["Sc", 0.6894, 0.8225, 0.8077], ["O", 0.5432, 0.044, 0.8247], ["Sc", 0.4278, 0.0551, 0.539], ["O", 0.7736, 0.7399, 0.8556], ["Sc", 0.4651, 0.5129, 0.6286], ["O", 0.0071, 0.9475, 0.8199], ["O", 0.0539, 0.5359, 0.7353], ["Sc", 0.9408, 0.7602, 0.8156], ["O", 0.1148, 0.3686, 0.6855], ["O", 0.2546, 0.7558, 0.863], ["Sc", 0.2298, 0.3001, 0.4306], ["Sc", 0.4232, 0.2144, 0.6431], ["O", 0.8834, 0.1007, 0.6933], ["O", 0.0223, 0.1741, 0.4468], ["Sc", 0.5073, 0.4482, 0.4902], ["O", 0.8086, 0.4491, 0.553], ["Ti", 0.1005, 0.7668, 0.363], ["O", 0.0641, 0.2227, 0.7801], ["O", 0.6077, 0.6039, 0.4386], ["O", 0.815, 0.2941, 0.7823], ["O", 0.9085, 0.2351, 0.3593], ["O", 0.5628, 0.3263, 0.7719], ["Sc", 0.1868, 0.2433, 0.704], ["Sc", 0.7151, 0.4971, 0.6105], ["O", 0.4412, 0.7092, 0.4791], ["O", 0.7062, 0.3039, 0.3807], ["O", 0.4874, 0.841, 0.2552], ["O", 0.7147, 0.1419, 0.447], ["Ti", 0.7457, 0.7554, 0.5795], ["O", 0.4082, 0.3443, 0.5637], ["O", 0.3701, 0.5677, 0.5761], ["Sc", 0.1274, 0.6277, 0.8147], ["Sc", 0.5812, 0.3727, 0.3719], ["Sc", 0.0135, 0.3061, 0.4954], ["Sc", 0.0675, 0.2264, 0.3298], ["O", 0.1989, 0.3408, 0.5172], ["O", 0.5095, 0.4727, 0.3199], ["O", 0.9922, 0.4959, 0.3514], ["O", 0.7977, 0.8543, 0.7325], ["O", 0.1853, 0.9348, 0.4013], ["Sc", 0.1845, 0.5664, 0.3641], ["O", 0.7957, 0.7604, 0.5035], ["Sc", 0.1912, 0.7697, 0.5875], ["O", 0.3696, 0.343, 0.6757], ["O", 0.4928, 0.1433, 0.4607], ["Sc", 0.7854, 0.6209, 0.4438], ["O", 0.919, 0.0301, 0.3451], ["Sc", 0.0542, 0.9765, 0.626], ["O", 0.3552, 0.7756, 0.6355], ["O", 0.1164, 0.8496, 0.6535], ["Sc", 0.2056, 0.3563, 0.8336], ["Sc", 0.4721, 0.584, 0.3761], ["Sc", 0.9937, 0.663, 0.6971], ["O", 0.2929, 0.1051, 0.5859], ["O", 0.1904, 0.3883, 0.364], ["O", 0.38, 0.4984, 0.816], ["O", 0.1053, 0.4433, 0.8265], ["O", 0.6283, 0.7297, 0.6452], ["O", 0.4914, 0.9296, 0.5252], ["O", 0.9571, 0.6112, 0.8514], ["O", 0.169, 0.7156, 0.3138], ["Ti", 0.0379, 0.9724, 0.3665], ["O", 0.9714, 0.9157, 0.4351], ["O", 0.3657, 0.925, 0.742], ["O", 0.6135, 0.5624, 0.5643], ["Ti", 0.2873, 0.5362, 0.5042], ["O", 0.8397, 0.4941, 0.673], ["O", 0.0113, 0.837, 0.3247], ["Sc", 0.7353, 0.9299, 0.6667], ["Sc", 0.332, 0.1264, 0.4078], ["O", 0.246, 0.16, 0.479], ["O", 0.3704, 0.486, 0.4517], ["O", 0.6645, 0.0329, 0.3472], ["O", 0.6155, 0.1507, 0.7156], ["O", 0.2998, 0.676, 0.7617], ["Ti", 0.2441, 0.2123, 0.5515], ["Sc", 0.4612, 0.763, 0.5678], ["Sc", 0.4579, 0.124, 0.7771], ["O", 0.6181, 0.3095, 0.6405], ["O", 0.9046, 0.3918, 0.4608], ["Sc", 0.1792, 0.1004, 0.8208], ["O", 0.8314, 0.276, 0.6479], ["O", 0.0587, 0.9751, 0.5407], ["O", 0.4697, 0.0658, 0.624], ["Ti", 0.568, 0.1061, 0.3951], ["O", 0.6536, 0.1809, 0.5497], ["O", 0.1774, 0.1445, 0.3629], ["O", 0.7678, 0.9673, 0.454], ["O", 0.287, 0.0327, 0.816], ["O", 0.3662, 0.6544, 0.3476], ["O", 0.1005, 0.0463, 0.716], ["O", 0.1106, 0.2801, 0.2512], ["Sc", 0.3991, 0.8532, 0.817], ["O", 0.6035, 0.9158, 0.7284], ["Ti", 0.721, 0.6777, 0.7053], ["O", 0.6067, 0.5069, 0.6834], ["O", 0.4501, 0.9341, 0.3976], ["O", 0.2905, 0.2755, 0.7817], ["Ti", 0.4285, 0.6354, 0.7728], ["Ti", 0.8043, 0.066, 0.3858], ["Sc", 0.2084, 0.9414, 0.73], ["O", 0.0933, 0.6139, 0.6351], ["Sc", 0.6913, 0.0333, 0.5241], ["Sc", 0.9387, 0.0156, 0.4974], ["O", 0.1776, 0.2114, 0.8869], ["Ti", 0.8754, 0.3582, 0.3818], ["H", 0.168, 0.3678, 0.2442], ["H", 0.7781, 0.602, 0.328], ["H", 0.4079, 0.768, 0.2459], ["H", 0.442, 0.4224, 0.2937], ["H", 0.7113, 0.6548, 0.8653], ["H", 0.8255, 0.3301, 0.8202], ["H", 0.1062, 0.1736, 0.9127], ["H", 0.9341, 0.5818, 0.8903]]}, "structure_after_r2scan": {"lattice_angstrom": [[12.271, 0.0, 0.0], [-6.135, 10.627, 0.0], [0.0, 0.0, 23.3]], "sites_fractional": [["Mo", 0.1237, 0.723, 0.0709], ["Te", 0.7893, 0.3875, 0.9926], ["Te", 0.7898, 0.3869, 0.1472], ["Mo", 0.292, 0.0537, 0.0722], ["Te", 0.9564, 0.7221, 0.994], ["Te", 0.9552, 0.7187, 0.1492], ["Mo", 0.122, 0.2209, 0.0707], ["Te", 0.7896, 0.8884, 0.9931], ["Te", 0.7862, 0.8882, 0.1486], ["Mo", 0.2913, 0.5603, 0.0698], ["Te", 0.9563, 0.2213, 0.9928], ["Te", 0.9543, 0.2219, 0.147], ["Mo", 0.4564, 0.8886, 0.071], ["Te", 0.1231, 0.5575, 0.9925], ["Te", 0.123, 0.5551, 0.1478], ["Mo", 0.4589, 0.3887, 0.0698], ["Te", 0.1201, 0.0468, 0.9981], ["Te", 0.1216, 0.0527, 0.1478], ["Mo", 0.6221, 0.7218, 0.0699], ["Te", 0.2911, 0.3925, 0.9947], ["Te", 0.2922, 0.3921, 0.145], ["Mo", 0.7888, 0.055, 0.0698], ["Te", 0.4574, 0.7248, 0.9922], ["Te", 0.4572, 0.7223, 0.1479], ["Mo", 0.6226, 0.2214, 0.07], ["Te", 0.2905, 0.8887, 0.9934], ["Te", 0.2907, 0.8875, 0.1496], ["Mo", 0.7901, 0.5542, 0.0703], ["Te", 0.4546, 0.2195, 0.993], ["Te", 0.4582, 0.2233, 0.1483], ["Mo", 0.9511, 0.8832, 0.0726], ["Te", 0.6242, 0.5556, 0.9928], ["Te", 0.6242, 0.5559, 0.1472], ["Mo", 0.9568, 0.389, 0.0695], ["Te", 0.622, 0.0543, 0.9928], ["Te", 0.6231, 0.0557, 0.148], ["O", 0.3583, 0.1066, 0.7107], ["Sc", 0.6474, 0.7646, 0.4599], ["Sc", 0.9504, 0.0208, 0.7625], ["Sc", 0.2318, 0.5697, 0.6848], ["O", 0.6631, 0.0015, 0.6204], ["Sc", 0.7002, 0.0652, 0.777], ["Sc", 0.4771, 0.4022, 0.7543], ["O", 0.9809, 0.6711, 0.4302], ["O", 0.0533, 0.6963, 0.5359], ["O", 0.1286, 0.1633, 0.6152], ["O", 0.8574, 0.6542, 0.7467], ["Sc", 0.0954, 0.8508, 0.4851], ["Sc", 0.9432, 0.4393, 0.6099], ["O", 0.2762, 0.8924, 0.5145], ["O", 0.3962, 0.5555, 0.6955], ["Sc", 0.9818, 0.2099, 0.6235], ["Sc", 0.357, 0.8038, 0.4652], ["O", 0.4876, 0.1573, 0.3529], ["O", 0.6106, 0.7649, 0.3745], ["Ti", 0.6705, 0.1589, 0.628], ["O", 0.6665, 0.4209, 0.4623], ["O", 0.5228, 0.7586, 0.8249], ["O", 0.43, 0.3084, 0.4177], ["O", 0.1514, 0.4735, 0.4572], ["Sc", 0.0174, 0.3426, 0.7558], ["O", 0.8966, 0.122, 0.5448], ["O", 0.6533, 0.8217, 0.5459], ["O", 0.101, 0.7547, 0.7693], ["O", 0.6061, 0.6323, 0.7622], ["Sc", 0.7262, 0.2999, 0.4863], ["O", 0.8731, 0.9043, 0.6077], ["O", 0.0364, 0.3676, 0.5726], ["O", 0.2585, 0.6608, 0.5297], ["Sc", 0.5041, 0.8324, 0.3361], ["O", 0.7543, 0.5374, 0.3615], ["O", 0.8277, 0.6761, 0.6317], ["O", 0.1959, 0.6916, 0.4207], ["O", 0.8039, 0.9978, 0.8133], ["Sc", 0.0614, 0.5796, 0.4775], ["Sc", 0.484, 0.9233, 0.679], ["Sc", 0.7173, 0.3348, 0.721], ["Sc", 0.7012, 0.8094, 0.8084], ["O", 0.5552, 0.0317, 0.8235], ["Sc", 0.4382, 0.043, 0.5386], ["O", 0.7906, 0.7349, 0.857], ["Sc", 0.4761, 0.501, 0.629], ["O", 0.0264, 0.9375, 0.8174], ["O", 0.0641, 0.5237, 0.7361], ["Sc", 0.9538, 0.7472, 0.8179], ["O", 0.1259, 0.3564, 0.686], ["O", 0.2689, 0.7448, 0.8637], ["Sc", 0.2401, 0.2874, 0.4297], ["Sc", 0.4335, 0.2016, 0.6432], ["O", 0.8941, 0.0883, 0.693], ["O", 0.0325, 0.1622, 0.4465], ["Sc", 0.5151, 0.4374, 0.4902], ["O", 0.8201, 0.437, 0.5524], ["Ti", 0.1072, 0.7513, 0.3633], ["O", 0.0768, 0.2107, 0.7796], ["O", 0.6147, 0.592, 0.4376], ["O", 0.8252, 0.2798, 0.7815], ["O", 0.9107, 0.2187, 0.357], ["O", 0.5743, 0.3118, 0.7707], ["Sc", 0.1976, 0.2285, 0.7048], ["Sc", 0.7261, 0.4856, 0.6104], ["O", 0.4492, 0.6969, 0.477], ["O", 0.7135, 0.2925, 0.3828], ["O", 0.4441, 0.8571, 0.2624], ["O", 0.7222, 0.1267, 0.4456], ["Ti", 0.7534, 0.7422, 0.5787], ["O", 0.4178, 0.3319, 0.5639], ["O", 0.3849, 0.555, 0.5732], ["Sc", 0.1394, 0.6155, 0.8169], ["Sc", 0.5865, 0.3593, 0.3713], ["Sc", 0.0238, 0.2936, 0.4954], ["Sc", 0.0701, 0.2066, 0.3312], ["O", 0.2095, 0.3286, 0.516], ["O", 0.5154, 0.458, 0.3204], ["O", 0.9986, 0.4843, 0.3531], ["O", 0.8097, 0.8426, 0.7321], ["O", 0.1925, 0.9186, 0.4016], ["Sc", 0.1918, 0.551, 0.3634], ["O", 0.8036, 0.7474, 0.5026], ["Sc", 0.2012, 0.758, 0.5888], ["O", 0.3807, 0.3315, 0.6771], ["O", 0.5025, 0.1311, 0.4605], ["Sc", 0.7922, 0.6083, 0.4432], ["O", 0.9227, 0.0129, 0.3478], ["Sc", 0.061, 0.9609, 0.6262], ["O", 0.3648, 0.7645, 0.6352], ["O", 0.126, 0.8358, 0.6545], ["Sc", 0.2177, 0.3468, 0.8334], ["Sc", 0.483, 0.5765, 0.3743], ["Sc", 0.0064, 0.6497, 0.699], ["O", 0.3048, 0.0937, 0.5852], ["O", 0.1944, 0.3728, 0.3631], ["O", 0.3912, 0.485, 0.8123], ["O", 0.116, 0.4308, 0.8265], ["O", 0.6404, 0.718, 0.6451], ["O", 0.5001, 0.9163, 0.5247], ["O", 0.9714, 0.6007, 0.854], ["O", 0.1782, 0.7015, 0.3142], ["Ti", 0.0431, 0.9565, 0.3664], ["O", 0.9806, 0.9017, 0.4358], ["O", 0.3745, 0.9138, 0.7423], ["O", 0.6244, 0.5505, 0.5641], ["Ti", 0.298, 0.5249, 0.5029], ["O", 0.8504, 0.4827, 0.6728], ["O", 0.0165, 0.8196, 0.3259], ["Sc", 0.7453, 0.9169, 0.6667], ["Sc", 0.3377, 0.1113, 0.4068], ["O", 0.2543, 0.1462, 0.4788], ["O", 0.3784, 0.4742, 0.4491], ["O", 0.6678, 0.0189, 0.3461], ["O", 0.6251, 0.1359, 0.7143], ["O", 0.3111, 0.6643, 0.7615], ["Ti", 0.2533, 0.1989, 0.5514], ["Sc", 0.467, 0.7493, 0.5673], ["Sc", 0.4678, 0.1112, 0.7779], ["O", 0.6289, 0.2976, 0.6398], ["O", 0.9124, 0.375, 0.4602], ["Sc", 0.1936, 0.0909, 0.8288], ["O", 0.8411, 0.2635, 0.6483], ["O", 0.0692, 0.963, 0.5405], ["O", 0.4808, 0.0542, 0.6234], ["Ti", 0.5753, 0.0934, 0.3947], ["O", 0.6637, 0.1679, 0.5486], ["O", 0.1844, 0.1279, 0.3645], ["O", 0.777, 0.9547, 0.4545], ["O", 0.2998, 0.0225, 0.8177], ["O", 0.3736, 0.6432, 0.3477], ["O", 0.1079, 0.0324, 0.7121], ["O", 0.1105, 0.2213, 0.2529], ["Sc", 0.4113, 0.8405, 0.817], ["O", 0.613, 0.903, 0.7275], ["Ti", 0.7344, 0.6663, 0.7051], ["O", 0.6184, 0.4949, 0.6832], ["O", 0.456, 0.9213, 0.3984], ["O", 0.3014, 0.2584, 0.7835], ["Ti", 0.4415, 0.6247, 0.7709], ["Ti", 0.8058, 0.0505, 0.3856], ["Sc", 0.2151, 0.9311, 0.7325], ["O", 0.1041, 0.6008, 0.6354], ["Sc", 0.7004, 0.0193, 0.5243], ["Sc", 0.9488, 0.0037, 0.4972], ["O", 0.1876, 0.2093, 0.8896], ["Ti", 0.8822, 0.3439, 0.3811], ["H", 0.1841, 0.2722, 0.2298], ["H", 0.7805, 0.588, 0.3271], ["H", 0.353, 0.8074, 0.2626], ["H", 0.4485, 0.41, 0.2934], ["H", 0.7366, 0.6626, 0.88], ["H", 0.8319, 0.3131, 0.8198], ["H", 0.1197, 0.1811, 0.9171], ["H", 0.9407, 0.5646, 0.8914]]}, "definitions": "The barrier for holes is the channel's valence edge less the insulator's, and that for electrons is the insulator's conduction edge less the channel's. By our own rule, the glass's valence edge passes over one filled level for every 20 anions, which in oxides usually puts it 0.2 to 0.7 eV under the highest, and with nitrogen can put it further. Its conduction edge passes over up to as many empty levels that are spread over fewer than ten atoms.", "run_times": ["r²SCAN and HSE06 on the channel in our DFT code, 2 runs (3 to 12 atoms): 17 to 235 s each on 16 vCPUs (AMD EPYC, Intel Xeon).", "melt, quench and vibrations of the glass with PET-MAD, 6 runs (104 atoms): 1,713 to 5,032 s each on 4 vCPUs (AMD EPYC).", "r²SCAN relaxation of the glass in our DFT code, 6 runs (104 atoms): 136 to 363 s each on 16 vCPUs (AMD EPYC).", "levels of the glass in our DFT code, once with HSE06 and twice with dielectric-dependent PBE0, 6 runs (104 atoms): 237 to 515 s each on 16 vCPUs (AMD EPYC, Intel Xeon).", "melt and quench of the film with PET-MAD, 16 runs (155 atoms): 1,728 to 3,609 s each on 4 vCPUs (AMD EPYC).", "relaxation of the sheet on the film with PET-MAD and D3, 16 runs (191 atoms): 370 to 751 s each on 4 vCPUs (AMD EPYC, Intel Xeon).", "r²SCAN+rVV10 relaxation of the stack in our DFT code, 16 runs (191 atoms): 115 to 387 s each on 16 vCPUs (AMD EPYC, Intel Xeon)."]}